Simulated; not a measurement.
{"formula": "LiNbO3", "space_group": "R3c", "property": "effective masses", "method": {"name": "r²SCAN without spin–orbit coupling or phonons, as the bare bands' conductivity masses, averaged over each edge's carriers at 300 K", "program": "The DFT code and BoltzTraP2 26.3.1", "known_error": "We have no test on bands as narrow as its holes', whose masses depend strongly on the functional, and whose real carriers often hop as small polarons, while in our tests the electrons' masses of 12 semiconductors were 8% off HSE06's."}, "notes": ["A carrier's mass is the harmonic mean over directions.", "The distance to the next band is the least at one k-point, among the states within 0.1 eV of the edge.", "Coordinates of k are in the reciprocal axes of the conventional cell.", "The remaining notes are on the crystal's structure and ground state.", "In a wide-gap oxide of Ti, V, Nb, Ta, Mo or W, the gap in r²SCAN is typically 0 to 15% below the measured edge of absorption, by our tests."], "structure": {"cell": {"a": 5.138, "c": 13.885}, "sites": [["Li", "6a", 0, 0, 0], ["Nb", "6a", 0, 0, 0.218], ["O", "18b", 0.0448, 0.3436, 0.281]], "relaxed_in": "r²SCAN", "starting_structure": "a calculated one from the Materials Project"}, "values": {"electron_mass_mₑ": 1.6, "electron_masses_by_direction_mₑ": {"in the ab plane": 1.9, "along c": 1.2}, "electron_density_of_states_mass_mₑ": 7.9, "effective_density_of_conduction_states_at_300_K_per_cm3": 5.6e+20, "conduction_bottom_at": "near k = (0.23, 0.38, 1)", "distance_to_the_next_conduction_band_eV": 0.0, "hole_mass_mₑ": 3.7, "hole_masses_by_direction_mₑ": {"in the ab plane": 3.2, "along c": 5.3}, "hole_density_of_states_mass_mₑ": 8.8, "effective_density_of_valence_states_at_300_K_per_cm3": 6.5e+20, "valence_top_at": "near k = (0, 0, 0.43)", "distance_to_the_next_valence_band_eV": 0.0}, "ground_state": {"method": "r²SCAN", "program": "dft", "energy_above_hull_meV_per_atom": 0, "magnetic_order": "none"}, "notes_on_the_results": {"notes": ["Two bands meet at the valence top, to within 5 meV.", "The remaining notes are on the crystal's structure and ground state.", "The crystal's relaxation began in space group P1 with 70 atoms in the primitive cell, and ended within 0.03 Å of the higher symmetry of space group R3c."]}, "run_times": {"this_property": ["r²SCAN single point with band energies, 3 runs (10 atoms, 108 k-points): from 9 s (bands at 1 k-point) to 25 s (bands at 114 k-points) on 4 vCPUs (Intel Xeon), summing to 50 s.", "r²SCAN single point with band energies, 4 runs (10 atoms, 108 k-points): from 6 s (bands at 263 k-points) to 23 s (bands at 320 k-points) on 16 vCPUs, summing to 43 s.", "BoltzTraP2, band interpolation and Boltzmann transport (10 atoms, 9 bands, 686 irreducible k-points): 41 s on 4 vCPUs (AMD EPYC).", "Together these used 18 vCPU-minutes."]}}